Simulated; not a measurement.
{"formula": "CoPdGe2", "space_group": "Pmc2_1", "property": "magnetic moments under pressure", "method": {"name": "r²SCAN, from cells of slightly less and more volume with the shape and atoms relaxed, at 0 K", "program": "dft", "known_error": "In our tests of r²SCAN on three strongly magnetic metals, the net moment's fall with pressure was within 12% of the measured one in two of them, but three times too small in YFe₂, and in 29 crystals whose d ln m/d ln V was 1 or more, another meta-GGA found no magnetic order in half, and typically differed by a factor of two in the rest."}, "notes": ["The remaining notes are on the crystal's structure and ground state.", "r²SCAN puts the magnetic metals Cr, Fe and Co too low in energy beside many of their compounds, so one that has been made can seem unstable, most of all where that element is among its competing phases."], "caution": "The crystal's structure or ground state is in some doubt; see the notes after the results.", "structure": {"cell": {"a": 3.47, "b": 6.158, "c": 5.435}, "sites": [["Co", "2a", 0, 0.0458, 0], ["Pd", "2b", 0.5, 0.4374, 0.0036], ["Ge", "2a", 0, 0.3075, 0.3179], ["Ge", "2b", 0.5, 0.1456, 0.6974]], "relaxed_in": "r²SCAN", "starting_structure": "a calculated one, made by putting other elements into a structure from the Materials Project or the Crystallography Open Database and relaxing it with the learned potential PET-OMat"}, "values": {"log_moment_slope_with_log_volume": 7.83, "hydrostatic_bulk_modulus_GPa": 137}, "ground_state": {"method": "r²SCAN", "program": "dft", "energy_above_hull_meV_per_atom": 10, "magnetic_order": "antiferromagnetic"}, "notes_on_the_results": {"notes": ["With 2% less and more volume (steps of 0.02 in ln V), and the shape and atoms relaxed, in the same magnetic order, the pressure changes by +2.86 and −2.62 GPa, which is a bulk modulus of 137 GPa. Each 1% of volume changes a by 0.40%, b by 0.33% and c by 0.27%.", "The integral of the spin density's size, which is 0.22 μB per atom, changes by −17.13% when squeezed and by +14.20% when stretched, so d ln m/d ln V is 7.83.", "The remaining notes are on the crystal's structure and ground state.", "DFT often gives a metal weak moments that the real one lacks, so this one's may not be real."]}, "run_times": {"this_property": ["r²SCAN relaxation in a fixed cell, 8 runs (16 atoms, 384 k-points, spin-polarised): from 50 s (1 step) to 2.3 min (5 steps) on 16 vCPUs (AMD EPYC), summing to 12 min."]}}